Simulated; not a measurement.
{"formula": "LiHoS2", "space_group": "R-3m", "property": "Seebeck coefficient against doping and temperature", "of": {"carriers": "holes"}, "method": {"name": "Boltzmann equation at a constant relaxation time, on r²SCAN's bands with spin–orbit coupling", "program": "VASP 6.6.1 and BoltzTraP2 26.3.1", "known_error": "In our only tests with gaps over 1 eV in r²SCAN, on three oxides and TiCoSb, whose gaps reach 2.2 eV, it fell short of all 14 measured coefficients, typically by a third."}, "notes": ["The bands are VASP's, with its own PAW files, since our DFT code can't give spin–orbit coupling with the PAW files that we made to hold 4f in the core. So their gap without the coupling can differ from the ground state's.", "BoltzTraP2 interpolated the bands from 292 k-points that symmetry leaves distinct, and misses further points near the edges by about 3 meV.", "Each mass is that of one parabolic band with as many holes and the same conductivity or Seebeck coefficient.", "The values without an axis are for grains of all orientations side by side.", "While one sign of carrier conducts, the coefficient depends on how the relaxation time changes with energy, and not on its length. The second set of values has scattering in proportion to the density of states, which in doped crystals missed measurements by more, nearly always falling short, and sometimes had the wrong sign.", "Doping only moves the Fermi level in the static crystal's bands, which is crude at 10²¹ per cm³. Phonon drag and polarons are left out, and whether the crystal can be so doped or so heated isn't calculated.", "The remaining notes are on the crystal's structure and ground state.", "Ho is calculated as trivalent, with its 4f electrons held in the core, so their moment and levels are left out. Its PAW file is pslibrary's, regenerated with an added f projector that was set by agreement with VASP.", "The gap in r²SCAN is usually too narrow, but the 4f levels that are left out, above all Pr's and Tb's, can really lie inside a wide gap, and make the real one narrower still."], "caution": "Some of these results are doubtful; see the notes after them.", "structure": {"cell": {"a": 3.883, "c": 18.489}, "sites": [["Li", "3a", 0, 0, 0], ["Ho", "3b", 0, 0, 0.5], ["S", "6c", 0, 0, 0.2495]], "relaxed_in": "r²SCAN", "starting_structure": "a calculated one from the Materials Project"}, "values": {"net_doping_per_cm3": [1e+18, 1e+19, 1e+20, 1e+21], "seebeck_coefficient_microvolt_per_K": {"300 K": [577, 378, 182, 54], "600 K": [655, 457, 262, 108], "900 K": [716, 518, 322, 154]}, "seebeck_coefficient_with_scattering_by_density_of_states_microvolt_per_K": {"300 K": [564, 365, 165, 15], "600 K": [616, 417, 219, 49], "900 K": [656, 458, 260, 84]}, "seebeck_coefficient_by_axis_microvolt_per_K": {"a": {"300 K": [614, 415, 216, 74], "600 K": [701, 502, 306, 136], "900 K": [760, 562, 365, 181]}, "c": {"300 K": [562, 363, 165, 29], "600 K": [625, 426, 230, 69], "900 K": [673, 474, 278, 108]}}, "conductivity_over_relaxation_time_1e18_per_ohm_m_s": {"300 K": [0.028, 0.28, 2.8, 24], "600 K": [0.026, 0.26, 2.6, 23], "900 K": [0.025, 0.25, 2.4, 23]}, "conductivity_over_relaxation_time_by_axis_1e18_per_ohm_m_s": {"a": {"300 K": [0.012, 0.12, 1.3, 20], "600 K": [0.016, 0.16, 1.7, 21], "900 K": [0.018, 0.18, 1.9, 21]}, "c": {"300 K": [0.06, 0.6, 5.7, 31], "600 K": [0.048, 0.47, 4.5, 29], "900 K": [0.037, 0.37, 3.6, 25]}}, "fermi_level_below_the_valence_band_top_eV": {"300 K": [-0.12, -0.06, 0.01, 0.18], "600 K": [-0.28, -0.16, -0.04, 0.16], "900 K": [-0.47, -0.29, -0.1, 0.13]}, "conductivity_mass_in_electron_masses": {"300 K": [1.0, 1.0, 1.0, 1.2], "600 K": [1.1, 1.1, 1.1, 1.2], "900 K": [1.1, 1.1, 1.2, 1.2]}, "seebeck_mass_in_electron_masses": {"300 K": [1.9, 1.9, 1.8, 1.8], "600 K": [1.7, 1.7, 1.7, 2.0], "900 K": [1.9, 1.9, 1.9, 2.1]}, "highest_power_factor_over_relaxation_time_1e10_W_per_m_K2_s": {"300 K": 9.3, "600 K": 27, "900 K": 53}, "doping_at_that_power_factor_per_cm3": {"300 K": 1e+20, "600 K": 1e+21, "900 K": 1e+21}, "seebeck_coefficient_at_that_power_factor_microvolt_per_K": {"300 K": 166, "600 K": 108, "900 K": 154}, "gap_of_these_bands_eV": 2.37}, "ground_state": {"method": "r²SCAN", "program": "our DFT code", "energy_above_hull_meV_per_atom": 0, "magnetic_order_without_4f_moments": "none"}, "notes_on_the_results": {"notes": ["The bands have a gap of 2.37 eV, against a gap of 2.39 eV without spin–orbit coupling. The 4f electrons of Ho are held in the core. That leaves out their moments, which would scatter the carriers, and their levels, which may lie in the gap and trap them.", "Within 0.3 eV of their top, the valence bands have maxima at Γ (one valley), at Γ (one valley, 0.10 eV lower) and at Γ (one valley, 0.21 eV lower).", "The highest power factor is sought among the dopings of 10¹⁷ to 10²¹ per cm³ that give the coefficient the carriers' own sign, and leave the Fermi level within 0.5 eV of the gap. At 600 and 900 K it is still rising at one of those limits.", "The remaining notes are on the crystal's structure and ground state.", "Only estimates put some other structures of this formula higher, so one may still be lower. They rest partly on a stored DFT result in VASP's r²SCAN+rVV10, shifted by a fit to the scale of our DFT code's r²SCAN, and partly on a structure that a learned potential relaxed, and DFT didn't."]}, "run_times": {"this_property": ["VASP, r²SCAN single point, 2 runs (4 atoms): 29 s (64 k-points, light settings) and 55 s (256 k-points) on 4 vCPUs (AMD EPYC).", "VASP, r²SCAN single point with band energies (4 atoms, 108 k-points, bands at 136 k-points): 2.3 min on 4 vCPUs (AMD EPYC).", "VASP, r²SCAN+SOC single point with band energies, 3 runs (4 atoms, 108 k-points): from 4.2 min (bands at 142 k-points) to 5.9 min (bands at 58 k-points) on 16 vCPUs (AMD EPYC), summing to 15 min.", "BoltzTraP2, band interpolation and Boltzmann transport (4 atoms, 4 bands, 292 irreducible k-points): 7 s on 4 vCPUs (AMD EPYC).", "BoltzTraP2, band interpolation and search for valleys (4 atoms, 4 bands, 292 irreducible k-points): 5 s on 4 vCPUs (AMD EPYC).", "Together these used 4.2 vCPU-hours."]}}